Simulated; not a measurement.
{"film": "amorphous InGaZnO₄ of low density (5.24 g/cm³)", "defect": "none", "method": "Plane-wave PAW DFT in VASP 6.6.1, with the potentials In_d, Ga_d_GW, Zn, O and H, at 450 eV, in a periodic amorphous cell of about 72 metal atoms, made self-consistent at the one k-point (¼, ¼, ¼). Each run begins with a rough one in PBEsol, which in a charged cell gives a BRMIX warning, as it starts from neutral atoms. Every run is a single point at a structure that r²SCAN relaxed in our DFT code, in a cell that a learned potential had quenched. r²SCAN and LAK are meta-GGAs, and HSE06 is a screened hybrid. A shift is a core electron's binding energy, as XPS sees it, less its element's mean in the perfect cell. An initial-state shift has no hole, and is that of the depth of r²SCAN's 1s level, for the metals too. A shift with the hole comes from the cost in total energy of taking an electron from one atom's O 1s, In 3d, Ga 2p or Zn 2p shell and out of the cell, while the valence electrons relax, without spin, and the atoms and the other core electrons are held. That cost less the 1s level's depth is set against its mean over eight O, or two atoms of that metal, drawn at random from the perfect cell, and the difference is added to the initial-state shift. So a cell's drawn atoms of one element have the same mean shift in every method, and the methods' agreement on the metals is partly by construction. The crystals were relaxed in r²SCAN in VASP, and then run likewise. In, Ga and Zn count as bonded to O within 2.65, 2.35 and 2.5 Å, and to H within 2.45, 2.2 and 2.25, and H to O within 1.3.", "film's_making": "The film is modelled by 8 cubic, periodic and stoichiometric cells of 168 atoms, with no surface and no hydrogen of their own. A learned potential cooled each from a melt, at 10 K/ps from 1,900 to 700 K, in a swollen box that it then released, which left it less dense, with wider voids. r²SCAN relaxed the cells to zero pressure, though a cube keeps a shear stress of about 1 GPa, and aged them: it put a vacancy (neutral, and +2) or a proton at each O, or a hydride beside each metal atom, relaxed, undid that and relaxed again, and kept any form that was over 0.04 eV lower with no O–O or metal–metal bond. A wider search can still find lower ones. A sputtered or ALD film isn't made so, and its structure may differ.", "known_errors": "An initial-state shift can have the wrong sign beside a defect: in our first 450 or so defects, r²SCAN's hole added 0.4 to 1.0 eV at a hydroxyl, and took 0.3 to 1.0 eV from a metal with trapped electrons, 0.2 ± 0.1 from a hydride's metal and 0.1 ± 0.2 from an O beside a vacancy. Beside a charged defect that was alone, with no free carriers, the shifts would be roughly 0.2 eV higher for each positive charge and lower for each negative one, which can be 100% of them, and that isn't added. The few drawn atoms leave the zero of the shifts with a hole unsure by about 0.04 eV, or 8% of a shift of 0.5 eV. In five defects' cells, a cutoff of 600 eV or four k-points moved r²SCAN's shifts by at most 0.01 eV, or 2% of their mean size. Between gases, such shifts were within about 5% of those of PySCF with all electrons, though each metal had only two or three gases. No larger cell was tried, and no second code has repeated a film.", "lab_check": "Against hydroxyls' measured O 1s shifts in eight crystalline hydroxides and oxyhydroxides, r²SCAN's were 14% (0.16 eV) off on average, mostly too small, which passes our bar of 25%. LAK's and HSE06's were 12% off. In amorphous InGaZnO₄, ZnGa₂O₄ and ZnAl₂O₄, seven separations of O 1s from a metal's line, less the same in that metal's own oxide, were 92% (0.23 eV) off in r²SCAN, which misses that bar, though the sources themselves scatter by 0.1 to 0.3 eV. The shifts of metal–metal bonds in GaSe and InSe had the right sign and were 33% too small, but are too few for a test. No shift at a vacancy or a hydride was checked.", "series": "XPS shifts: perfect cells of amorphous InGaZnO₄ of low density (5.24 g/cm³)", "cell": {"name": "cell 6", "atoms": "In24 Ga24 Zn24 O96", "side_Å": 13.49, "film's_density_g/cm³": 5.24}, "atoms": [{"line": "In 3d of atom 1", "neighbours": "O at 2.08, 2.08, 2.15, 2.21 and 2.31 Å; nearest metal In at 3.00 Å", "initial-state_shift_in_r²SCAN_eV": 0.13, "shift_with_the_hole_eV": {"r²SCAN": 0.11, "LAK": 0.11, "HSE06": 0.11}}, {"line": "In 3d of atom 3", "neighbours": "O at 2.02, 2.05, 2.15, 2.19 and 2.26 Å; nearest metal Ga at 2.88 Å", "initial-state_shift_in_r²SCAN_eV": 0.22, "shift_with_the_hole_eV": {"r²SCAN": 0.24, "LAK": 0.24, "HSE06": 0.24}}, {"line": "Ga 2p of atom 33", "neighbours": "O at 1.79, 1.81, 1.85 and 1.86 Å; nearest metal In at 2.88 Å", "initial-state_shift_in_r²SCAN_eV": -0.36, "shift_with_the_hole_eV": {"r²SCAN": -0.32, "LAK": -0.32, "HSE06": -0.33}}, {"line": "Ga 2p of atom 40", "neighbours": "O at 1.83, 1.83, 1.85 and 1.92 Å; nearest metal Zn at 3.02 Å", "initial-state_shift_in_r²SCAN_eV": -0.13, "shift_with_the_hole_eV": {"r²SCAN": -0.16, "LAK": -0.16, "HSE06": -0.15}}, {"line": "Zn 2p of atom 62", "neighbours": "O at 1.90, 1.95, 2.07 and 2.13 Å; nearest metal Ga at 2.83 Å", "initial-state_shift_in_r²SCAN_eV": 0.26, "shift_with_the_hole_eV": {"r²SCAN": 0.23, "LAK": 0.22, "HSE06": 0.23}}, {"line": "Zn 2p of atom 70", "neighbours": "O at 1.97, 1.98, 2.09 and 2.12 Å; nearest metal Zn at 3.03 Å", "initial-state_shift_in_r²SCAN_eV": 0.19, "shift_with_the_hole_eV": {"r²SCAN": 0.22, "LAK": 0.23, "HSE06": 0.22}}, {"line": "O 1s of atom 89", "neighbours_(and_how_many_O_each_metal_has)": "Ga at 1.81 Å (4 O), Zn at 1.87 Å (3 O), Zn at 1.98 Å (4 O)", "initial-state_shift_in_r²SCAN_eV": 0.05, "shift_with_the_hole_eV": {"r²SCAN": 0.26, "LAK": 0.23, "HSE06": 0.24}}, {"line": "O 1s of atom 102", "neighbours_(and_how_many_O_each_metal_has)": "Ga at 1.84 Å (4 O), In at 2.08 Å (5 O), In at 2.18 Å (5 O)", "initial-state_shift_in_r²SCAN_eV": 0.46, "shift_with_the_hole_eV": {"r²SCAN": 0.37, "LAK": 0.43, "HSE06": 0.42}}, {"line": "O 1s of atom 117", "neighbours_(and_how_many_O_each_metal_has)": "Ga at 1.90 Å (4 O), Ga at 1.95 Å (4 O), Zn at 2.11 Å (4 O), In at 2.27 Å (6 O)", "initial-state_shift_in_r²SCAN_eV": 0.87, "shift_with_the_hole_eV": {"r²SCAN": 0.83, "LAK": 0.85, "HSE06": 0.85}}, {"line": "O 1s of atom 123", "neighbours_(and_how_many_O_each_metal_has)": "Zn at 1.95 Å (4 O), Zn at 1.98 Å (4 O), In at 2.09 Å (5 O), In at 2.24 Å (6 O)", "initial-state_shift_in_r²SCAN_eV": -0.07, "shift_with_the_hole_eV": {"r²SCAN": -0.22, "LAK": -0.24, "HSE06": -0.24}}, {"line": "O 1s of atom 127", "neighbours_(and_how_many_O_each_metal_has)": "Ga at 1.85 Å (4 O), Zn at 1.95 Å (4 O), In at 2.01 Å (5 O)", "initial-state_shift_in_r²SCAN_eV": -0.61, "shift_with_the_hole_eV": {"r²SCAN": -0.49, "LAK": -0.51, "HSE06": -0.52}}, {"line": "O 1s of atom 139", "neighbours_(and_how_many_O_each_metal_has)": "Zn at 1.99 Å (4 O), Zn at 2.08 Å (4 O), In at 2.10 Å (5 O), In at 2.19 Å (6 O)", "initial-state_shift_in_r²SCAN_eV": 0.14, "shift_with_the_hole_eV": {"r²SCAN": -0.1, "LAK": -0.1, "HSE06": -0.11}}, {"line": "O 1s of atom 154", "neighbours_(and_how_many_O_each_metal_has)": "Ga at 1.83 Å (4 O), Ga at 1.85 Å (4 O), Zn at 1.94 Å (4 O)", "initial-state_shift_in_r²SCAN_eV": -0.07, "shift_with_the_hole_eV": {"r²SCAN": 0.21, "LAK": 0.21, "HSE06": 0.2}}, {"line": "O 1s of atom 161", "neighbours_(and_how_many_O_each_metal_has)": "Ga at 1.91 Å (4 O), Zn at 2.08 Å (5 O), In at 2.16 Å (6 O), In at 2.16 Å (5 O)", "initial-state_shift_in_r²SCAN_eV": 0.17, "shift_with_the_hole_eV": {"r²SCAN": 0.07, "LAK": 0.07, "HSE06": 0.08}}], "initial-state_shifts_of_all_its_atoms_in_r²SCAN_eV": {"In": {"atoms": 24, "standard_deviation": 0.27, "least": -0.58, "most": 0.5, "mean_by_neighbours,_where_three_or_more_have_them": {"the 16 with 5 O": 0.06, "the 8 with 6 O": -0.13}}, "Ga": {"atoms": 24, "standard_deviation": 0.32, "least": -0.63, "most": 0.58, "mean_by_neighbours,_where_three_or_more_have_them": {"the 21 with 4 O": 0.0, "the 3 with 5 O": -0.01}}, "Zn": {"atoms": 24, "standard_deviation": 0.39, "least": -0.6, "most": 1.26, "mean_by_neighbours,_where_three_or_more_have_them": {"the 3 with 3 O": 0.5, "the 18 with 4 O": -0.07, "the 3 with 5 O": -0.1}}, "O": {"atoms": 96, "standard_deviation": 0.39, "least": -0.94, "most": 1.04, "mean_by_neighbours,_where_three_or_more_have_them": {"the 9 with Ga2Zn": 0.09, "the 7 with GaZn2": -0.29, "the 10 with In2Ga": -0.15, "the 6 with In2GaZn": 0.28, "the 6 with In2Zn2": 0.08, "the 3 with In3": -0.23, "the 4 with In3Ga": 0.3, "the 4 with In3Zn": 0.19, "the 9 with InGa2": 0.23, "the 15 with InGaZn": -0.26, "the 7 with InGaZn2": -0.05, "the 5 with InZn2": -0.54}}}, "mean_binding_energy_of_O_1s_less_a_metal_line's,_less_the_same_in_its_crystalline_oxide_eV": {"In 3d, against In₂O₃": {"r²SCAN": 0.21, "LAK": 0.22, "HSE06": 0.17}, "Ga 2p, against β-Ga₂O₃": {"r²SCAN": -0.21, "LAK": -0.17, "HSE06": -0.2}, "Zn 2p, against ZnO": {"r²SCAN": -0.4, "LAK": -0.39, "HSE06": -0.38}}, "mean_seconds_for_one_hole_on_16_vCPUs,_with_the_last_two_starting_from_r²SCAN's_orbitals": {"the start in PBEsol": 267, "r²SCAN": 434, "LAK": 487, "HSE06": 2519}, "run_times": ["r²SCAN ground state, with core levels and field gradients, in VASP (168 atoms): 827 s on 16 vCPUs (AMD EPYC).", "single points with a core hole in r²SCAN, then LAK, then HSE06, in VASP, 14 runs (168 atoms): 2,516 to 5,879 s each on 16 vCPUs (AMD EPYC, Intel Xeon).", "LAK ground state, with core levels and field gradients, in VASP (168 atoms): 783 s on 16 vCPUs (AMD EPYC).", "HSE06 ground state, with core levels and field gradients, in VASP (168 atoms): 3,754 s on 16 vCPUs (AMD EPYC)."]}